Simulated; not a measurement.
{"formula": "InS", "space_group": "R3m", "property": "dielectric response", "method": {"name": "r²SCAN perturbation theory for the field, and r²SCAN+rVV10 finite displacements for the vibrations, at 0 K", "program": "dft", "known_error": "In our tests against measurements, in r²SCAN, electronic permittivities of main-group and closed-shell compounds were typically 4% too high (65 crystals), and static ones under 20 were 4% off (85, mostly measured at room temperature)."}, "notes": ["In our tests on crystals that have gaps under 1.5 eV and no Pb or Bi, the electronic permittivity was up to 40% off.", "The indices and the reflectance, at normal incidence, hold well below the gap and above the vibrations, and the polarisability is by Clausius and Mossotti's relation. A single permittivity is a mean over directions, and the single index and the reflectance follow from the mean electronic permittivity. The principal indices are listed lowest first, and the birefringence is their spread.", "Tensors have x along a and y in the plane of a and b, and a Born tensor is that of the atom at its site's listed position, with a row for each direction of the field. An element's sites are numbered in the structure's order.", "The listed frequencies are harmonic, at Γ and transverse, with each degenerate set given once. Stability away from Γ wasn't calculated.", "The static permittivity is for a cell that keeps its shape, so it leaves out any part from a piezoelectric strain.", "The remaining notes are on the crystal's structure and ground state.", "The gap in r²SCAN+rVV10 is typically 20 to 30% too narrow, by our tests."], "caution": "Some of these results are doubtful; see the notes after them.", "structure": {"cell": {"a": 3.869, "c": 24.354}, "sites": [["In", "3a", 0, 0, 0], ["In", "3a", 0, 0, 0.1146], ["S", "3a", 0, 0, 0.2853], ["S", "3a", 0, 0, 0.4959]], "relaxed_in": "r²SCAN+rVV10", "starting_structure": "a calculated one from the Open Quantum Materials Database"}, "values": {"static_permittivity": 8.77, "electronic_permittivity": 6.25, "ionic_permittivity": 2.52, "refractive_index": 2.5, "principal_refractive_indices": [2.417, 2.542, 2.542], "birefringence": 0.124, "reflectance_below_the_gap": 0.184, "electronic_polarisability_Å3_per_formula_unit": 8.0, "static_permittivity_tensor": [[9.82, 0, 0], [0, 9.82, 0], [0, 0, 6.67]], "electronic_permittivity_tensor": [[6.46, 0, 0], [0, 6.46, 0], [0, 0, 5.84]], "born_charges_e": [{"site": "In1", "mean": 2.04, "tensor": [[2.45, 0, 0], [0, 2.45, 0], [0, 0, 1.22]]}, {"site": "In2", "mean": 2.04, "tensor": [[2.42, 0, 0], [0, 2.42, 0], [0, 0, 1.27]]}, {"site": "S1", "mean": -2.02, "tensor": [[-2.42, 0, 0], [0, -2.42, 0], [0, 0, -1.23]]}, {"site": "S2", "mean": -2.05, "tensor": [[-2.45, 0, 0], [0, -2.45, 0], [0, 0, -1.26]]}], "infrared_active_frequencies_cm-1": [48, 144, 256, 258, 265, 296], "permittivity_that_each_adds": [0.0, 0.0, 2.01, 0.22, 0.28, 0.0], "other_optical_frequencies_cm-1": [], "highest_polar_longitudinal_frequency_cm-1": 316}, "measured": ["Measured on InS (Pnnm): highest zone-centre phonon 317.6 cm⁻¹ (single crystal, 300 K, Raman scattering)."], "ground_state": {"method": "r²SCAN+rVV10", "program": "dft", "energy_above_hull_meV_per_atom": 14, "magnetic_order": "none"}, "notes_on_the_results": {"notes": ["The least direct gap is only 1.21 eV in r²SCAN+rVV10, whose gaps are usually too narrow, so the electronic permittivity and the figures that grow with it may be too large. In our tests r²SCAN's ε∞ was 7% above measurement in GaAs, but 29% in Cu₂O, whose band edge has d states.", "Of the 2.52 that the ions add to the mean permittivity, 2.01 comes from the vibration at 256 cm⁻¹ (kinetic energy 78% S and 22% In), 0.28 from that at 265 cm⁻¹ (78% S and 22% In) and 0.22 from that at 258 cm⁻¹ (82% S and 18% In). The polar vibrations' mean frequency, weighted by what each adds and taken over inverse squares, is 257 cm⁻¹.", "The lowest optical vibration's kinetic energy is 82% In and 18% S, and the highest one's 70% S and 30% In.", "The remaining notes are on the crystal's structure and ground state.", "The crystal lies 14 meV per atom above another structure of this formula, a measured one (COD 1540925) in space group Pnnm."]}, "run_times": {"this_property": ["r²SCAN+rVV10 finite-difference Γ-point phonons with their ground state (4 atoms, 256 k-points): 27 s on 16 vCPUs (Intel Xeon).", "r²SCAN DFPT permittivity and Born charges with their ground state (4 atoms, 256 k-points, 1,372-point k-mesh for the density and further k-points of its own for the field's response): 77 s on 4 vCPUs (AMD EPYC).", "Together these used 12 vCPU-minutes."]}}